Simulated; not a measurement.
{"formula": "TaRh6Ga5", "space_group": "Cmmm", "property": "plasma frequency and Fermi velocity", "method": {"name": "r²SCAN", "program": "The DFT code and BoltzTraP2 26.3.1", "known_error": "In our tests on 28 metals, its plasma frequencies missed the measured ones by 13% in the median and were mostly too high, most of all in the magnets Fe and FeSn, at 1.7 and 2.6 times the measured."}, "notes": ["BoltzTraP2 interpolated the bands from 551 irreducible k-points. The sums over the Fermi surface are at 300 K, without spin–orbit coupling. The plasma frequency is Drude's, unscreened. All electrons are taken to have one mean free path λ, which isn't calculated. Correlations that make electrons heavier are left out."], "values": {"plasma_frequency_eV": 4.06, "rms_fermi_velocity_1e5_m_per_s": 5.43, "resistivity_times_mean_free_path_1e-16_ohm_m2": 17.0, "lowest_plasma_frequency_eV": 2.18, "highest_plasma_frequency_eV": 5.86, "resistivity_times_mean_free_path_along_best_axis_1e-16_ohm_m2": 8.55, "resistivity_times_mean_free_path_along_worst_axis_1e-16_ohm_m2": 50.8}, "structure": {"cell": {"a": 4.139, "b": 12.313, "c": 6.591}, "sites": [["Ta", "2a", 0, 0, 0], ["Rh", "4l", 0, 0.5, 0.2552], ["Rh", "8n", 0, 0.1679, 0.2516], ["Ga", "2d", 0, 0, 0.5], ["Ga", "4i", 0, 0.3332, 0], ["Ga", "4j", 0, 0.3357, 0.5]], "relaxed_in": "r²SCAN", "starting_structure": "a calculated one from the Alexandria database"}, "ground_state": {"method": "r²SCAN", "program": "dft", "energy_above_hull_meV_per_atom": 24, "magnetic_order": "none"}, "notes_on_the_results": {"notes": ["The plasma frequency is 5.86 eV along c, 3.24 along a and 2.18 along b, with a root mean square of 4.06. On their own k-mesh, these sums have 0.30 states per eV and atom at the Fermi level.", "The resistivity times λ is 8.55 × 10⁻¹⁶ Ω m² along c, 25.3 along a and 50.8 along b, with a harmonic mean of 17.0."]}, "run_times": {"this_property": ["r²SCAN single point with band energies, 5 runs (12 atoms, 300 k-points): from 7 s (bands at 88 k-points) to 24 s (bands at 320 k-points) on 16 vCPUs (AMD EPYC), summing to 82 s.", "BoltzTraP2, band interpolation and Boltzmann transport, 3 runs (12 atoms, 6 bands): from 4 s (88 irreducible k-points) to 5 s (551 irreducible k-points) on 4 vCPUs (AMD EPYC), summing to 13 s.", "Together these used 23 vCPU-minutes."]}}